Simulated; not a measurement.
{"formula": "Sr3Pd4Si2", "space_group": "C2/m", "property": "orbital make-up of the electronic states", "method": {"name": "r²SCAN, with Löwdin's projections of the states", "program": "our DFT code", "known_error": "In our tests on 61 crystals, our DFT code and VASP agreed within 0.05 eV on a centre and 1 point on a share nine times in ten, but another choice of orbitals often changes a share by 10 to 60% of itself, and typically moves a centre by 0.1 eV, or by 0.3 for an early metal's d and 0.7 for a metal's p."}, "notes": ["Our DFT code projects the states on free atoms' orbitals, made orthogonal by Löwdin's method, and our own script averages over energy, so counts and shares are approximate.", "A shell's centre is the mean energy of the middle 80% of its filled states, over all its element's atoms, and its marks are the means around their 10% and 90% points. Its count includes its share of the bonds, so a formally empty shell has one too.", "Energies are from the Fermi level, and states are counted down to −12 eV, or −17 for Si 3p. A shell may have gaps between its marks, so its centre is a mean and needn't be a level. Weight in a distant band can pull a mark far out, and the centre too.", "Densities of states are of both spins, and are converged to about 5%, except beside narrow peaks and in dips. Those at the Fermi level are averaged over about 0.1 eV, so beside a steep edge they take in its tail.", "The rest of the states lies in shells that aren't named, such as most elements' outer s, or in no orbital, as between the atoms. Most metals' empty p shells aren't projected on, so their neighbours' counts and shares take in part of that weight.", "The empty d shell of Sr is projected on for the shares, and not for the counts.", "The d shell of Sr is wide enough to take in part of the neighbours' states, so its weight at the Fermi level can be too high."], "structure": {"cell": {"a": 11.571, "b": 4.318, "c": 8.921, "beta": 111.26}, "sites": [["Sr", "2a", 0, 0, 0], ["Sr", "4i", 0.3818, 0, 0.3054], ["Pd", "4i", 0.166, 0, 0.4302], ["Pd", "4i", 0.2805, 0, 0.9222], ["Si", "4i", 0.3378, 0, 0.6907]], "relaxed_in": "r²SCAN", "starting_structure": "a calculated one from the Alexandria database"}, "values": {"filled_shells": {"Pd 4d": {"electrons_per_atom": 9.5, "centre_eV": -3.25, "lower_mark_eV": -4.7, "upper_mark_eV": -2.0}, "Si 3p": {"electrons_per_atom": 3.2, "centre_eV": -2.88, "lower_mark_eV": -5.1, "upper_mark_eV": -0.4}}, "states_at_the_fermi_level_per_eV_per_atom": 0.49, "mean_states_per_eV_per_atom_in_ranges_from_the_fermi_level": {"−1.5 to 0 eV": 0.43, "−0.3 to 0 eV": 0.53, "0 to 0.3 eV": 0.38, "0 to 1.5 eV": 0.46}, "shares_at_the_fermi_level_percent": {"Si 3p": 33, "Sr 4d": 26, "Pd 4d": 22, "the rest": 20}, "states_at_the_fermi_level_per_eV_per_atom_of_its_element": {"Sr 4d": 0.38, "Pd 4d": 0.24, "Si 3p": 0.72}}, "ground_state": {"method": "r²SCAN", "program": "our DFT code", "energy_above_hull_meV_per_atom": 34, "magnetic_order": "none"}, "notes_on_the_results": {"notes": ["Within 1.5 eV of the Fermi level the density of states, per eV and atom and averaged over about 0.1 eV, is highest (0.61) at +0.60 eV. Within 1.5 eV of the Fermi level it is lowest (0.28) at −0.55 eV."]}, "run_times": {"this_property": ["Our DFT code, r²SCAN single point with density of states, 2 runs (9 atoms, 405 k-points, 2,048-point k-mesh for the density of states): 47 to 48 s each on 16 vCPUs (AMD EPYC).", "Of these, the runs added for the analysis of the shells (methods run: r²SCAN) used 13 vCPU-minutes.", "Of these, the runs added for the analysis of the Fermi level (methods run: r²SCAN) used 13 vCPU-minutes.", "A calculation may also rest on runs that weren't added for it."]}}